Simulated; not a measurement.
{"conductor": "CoSi2 (fluorite)", "grain_boundary": "asymmetric 61.9° boundary (1 -5 5)/(-7 -1 1) (Σ17)", "guest": "Co in place of Si", "series": ["Co in place of Si at the asymmetric 61.9° boundary (1 -5 5)/(-7 -1 1) (Σ17) of CoSi2 (fluorite)", "3.96 guests per nm² at the asymmetric 61.9° boundary (1 -5 5)/(-7 -1 1) (Σ17) of CoSi2 (fluorite)"], "method_of_the_energies": "Plane-wave PAW DFT in our DFT code, at 0 K, without vibrations or spin–orbit coupling. The periodic cell has 240 atoms, and two boundaries about 15 Å apart, which an inversion makes alike. r²SCAN relaxed its atoms (to 0.015 eV/Å, on a coarser mesh, and without the program's test for saddles) and its third vector. The energies are single points on a mesh of 20 k-points in the whole zone, in a single layer along the normal, with a Gaussian smearing of 0.15 eV extrapolated to none, and with the search for lower electronic states on. Those in PBEsol and RPBE are on r²SCAN's structures, scaled evenly to each method's own bulk volume. The plane waves fade out smoothly around 510 eV in r²SCAN, 450 eV in PBEsol and 450 eV in RPBE. The segregation energy is the mean cost of moving a guest to the boundary from the perfect crystal, so a negative one favours the boundary. In the perfect crystal the guest is the same antisite, which needn't be the way in which the crystal takes up that excess. That cell is fixed, and has 144 sites and 80 k-points. Any of the host's formula units that are gained or lost count at the bulk's energy. The clean boundary has the same cutoffs and k-points.", "method_of_the_resistance": "Landauer transmission at zero bias between two semi-infinite perfect crystals, from plane-wave PAW DFT in our DFT code, in r²SCAN, PBEsol and LAK (the meta-GGA of Lebeda, Aschebrock and Kümmel), all on one structure. The junction's potential comes from a slab of 360 atoms, with about 15 Å or more of each crystal, k-points that span 38 Å or more, a Gaussian smearing of 0.1 eV and no search for lower electronic states. Each crystal's potential comes from a bulk run of its own. The plane waves fade out smoothly around 510 eV in r²SCAN, 390 eV in PBEsol and 570 eV in LAK. The conductance per area, G, is averaged over the electrons' energies at 300 K, with the atoms at rest, and is summed over 58 inequivalent k-points in r²SCAN, on a fixed mesh of 14×8. With G₁ and G₂ the perfect crystals' ballistic conductances, the specific resistance is 1/G − (1/G₁ + 1/G₂)/2, a formula that takes the arriving electrons' directions to be randomised. 1 fΩ m² is 10⁻¹⁵ Ω m². The junction is one boundary of the periodic cell, cut midway to the next on each side, and not relaxed again. The program's second, refined self-consistent run was left out.", "structure_found_by": "The clean boundary is the lowest that r²SCAN relaxed after a search on learned potentials. Each of its repeats was given 4 guests. 4 independent searches, and one more from their best, made 11,002 trials on the learned PET-MAD-XS, many with annealing, that varied the guests' places and the host's atoms. The learned PET-MAD ranked the best, and another learned potential annealed the lowest again. r²SCAN relaxed 19 candidates, and this is the lowest that ended soundly, as the relaxation's mesh ranked them. No larger repeat was tried, and the search kept the boundary to a layer about 10 Å thick. The host could rebuild, so the added resistance includes any change of the host's own form, and the segregation energy any gain that the clean boundary's search had missed. A guest here is one more Co atom and one Si atom fewer, on no fixed site.", "tests": "For three lone O and C atoms at such boundaries in Ru and Cu, finer meshes at the boundary changed the segregation energy by at most 0.025 eV (2.5%). A finer sum over k-points, with 15 Å of each crystal in place of 11, changed the added resistance by at most 3% of itself. Thicker grains weren't tested with a guest. Without one, grains about 1.7 times as thick changed the resistance by 7% in MoSi2, by 4% in Cu and by under 2% in seven other conductors. On 15 ordered grain boundaries in 11 conductors, 25 Å of each crystal in the slab changed the resistance by at most 0.5%. As a second code, SIESTA with TBtrans repeated 21 of our smaller general boundaries and faults in PBEsol, on the same structures and by the same formula. Of those, 9 had guests, and all were drawn at random. Our DFT code's whole resistance differed from SIESTA's by a median 0.9%, and by at most 19%.", "lab_check": "We found no usable measurement of what a known amount of an impurity adds to a boundary's resistance. On elemental metals' clean boundaries this method missed its lab check, as in earlier studies, since real polycrystals resisted up to several times as much. These energies haven't been compared with measurements.", "geometry": {"chosen": "At random, from the boundaries with unlike planes on the two sides that fit a small periodic cell, are turned by over 15° and lie over 10° from a symmetric one, leaving out those near Σ3 to Σ11. It stands for a general boundary, but isn't a draw from a real film's.", "lower grain": {"plane": "(1 -5 5)", "along_x": "[0 -1 -1]"}, "upper grain": {"plane": "(-7 -1 1)", "along_x": "[0 -1 -1]"}, "disorientation_deg": 61.9, "that_smallest_equivalent_rotation's_axis_from_the_boundary's_normal_deg": 37, "sigma": 17, "largest_strain_of_either_grain_in_the_plane_percent": 0.0, "r²SCAN_lattice_constants_A": [5.316, 5.316, 5.316]}, "doubts": ["The added resistance includes any change of the host's own form, which wasn't told apart from the guests' effect.", "Some of these results are doubtful; see the notes after them."], "guests_per_nm2": 3.96, "Co_atoms_beyond_the_formula's_per_nm2": 5.9, "segregation_energy_eV": {"r²SCAN": -1.35, "PBEsol": -1.74, "RPBE": -1.4}, "resistance": {"r²SCAN": {"specific_resistance_fOhm_m2": 3.3, "conductance_per_fOhm_m2": 0.2196, "perfect_crystal's_ballistic_conductance_per_fOhm_m2": {"lower grain": 0.8, "upper grain": 0.792}, "percent_of_channels_reflected": {"lower grain": 72.6, "upper grain": 72.3}, "percent_that_must_reflect_for_want_of_a_channel_at_the_same_wavevector_of_this_cell": {"lower grain": 6.0, "upper grain": 5.0}, "change_in_the_resistance_on_every_other_k_point_percent": -1.3}, "PBEsol": {"specific_resistance_fOhm_m2": 3.11, "conductance_per_fOhm_m2": 0.2295, "perfect_crystal's_ballistic_conductance_per_fOhm_m2": {"lower grain": 0.806, "upper grain": 0.801}, "percent_of_channels_reflected": {"lower grain": 71.5, "upper grain": 71.3}, "percent_that_must_reflect_for_want_of_a_channel_at_the_same_wavevector_of_this_cell": {"lower grain": 6.0, "upper grain": 5.0}, "change_in_the_resistance_on_every_other_k_point_percent": -1.2}, "LAK": {"specific_resistance_fOhm_m2": 3.54, "conductance_per_fOhm_m2": 0.208, "perfect_crystal's_ballistic_conductance_per_fOhm_m2": {"lower grain": 0.796, "upper grain": 0.784}, "percent_of_channels_reflected": {"lower grain": 73.9, "upper grain": 73.5}, "percent_that_must_reflect_for_want_of_a_channel_at_the_same_wavevector_of_this_cell": {"lower grain": 6.0, "upper grain": 5.0}, "change_in_the_resistance_on_every_other_k_point_percent": -2.1}}, "its_range_across_methods_as_percent_of_their_mean": 12.9, "resistivity_that_one_such_boundary_across_a_line_every_10_nm_would_add_uOhm_cm": {"r²SCAN": 33.0, "PBEsol": 31.1, "LAK": 35.4}, "the_clean_boundary": {"r²SCAN_energy_J_m2": 1.13, "specific_resistance_fOhm_m2": {"r²SCAN": 2.97, "PBEsol": 2.86, "LAK": 3.09}}, "added_resistance": {"fOhm_m2": {"r²SCAN": 0.33, "PBEsol": 0.25, "LAK": 0.45}, "as_percent_of_the_clean": {"r²SCAN": 11.1, "PBEsol": 8.9, "LAK": 14.7}, "agreement": "Every method has the resistance rise.", "fOhm_m2_on_every_other_k_point": {"r²SCAN": 0.24, "PBEsol": 0.16, "LAK": 0.34}}, "the_boundary": {"about": "In r²SCAN, against the perfect crystal with as many atoms, so that the excess volume and the changes in pairs include the change of composition. An atom is disturbed if its dozen or so nearest neighbours lie, as a root mean square, over 0.23 Å from their places on either side, where one of the wrong element counts as missing. A guest's neighbours reach to 1.25 times its shortest bond to another element, allowing for the atoms' sizes.", "the_guest_in_the_bulk": {"sort": "in an atom's place", "neighbours_A": [["Co", 2.27], ["Co", 2.27], ["Co", 2.27], ["Co", 2.27], ["Si", 2.65], ["Si", 2.65], ["Si", 2.65], ["Si", 2.65], ["Si", 2.65], ["Si", 2.66]], "Voronoi_volume_A3": 13.2, "Bader_charge_e": 0.25}, "host's_atoms_gained_by_each_repeat": 3, "with_the_guests": {"repeat's_area_A2": 100.9, "excess_volume_A3_per_A2": -0.28, "disturbed_atoms_per_nm2": 71.4, "thickness_of_their_layer_A": 8.9, "change_in_pairs_within_2.48_A_per_nm2": {"Si–Si": 5.9, "Si–Co": -4.0, "Co–Co": 2.0}, "shortest_distances_A": {"Si–Si": {"here": 2.32, "in_the_bulk": 2.66}, "Si–Co": {"here": 2.17, "in_the_bulk": 2.3}, "Co–Co": {"here": 2.48, "in_the_bulk": 3.76}}, "roomiest_hole's_distance_to_its_atoms_A": {"here": 2.29, "in_the_bulk": 2.3}}, "clean": {"repeat's_area_A2": 100.9, "excess_volume_A3_per_A2": 0.18, "disturbed_atoms_per_nm2": 66.4, "thickness_of_their_layer_A": 9.1, "change_in_pairs_within_2.48_A_per_nm2": {"Si–Si": 5.9, "Si–Co": -12.9, "Co–Co": 0.0}, "shortest_distances_A": {"Si–Si": {"here": 2.29, "in_the_bulk": 2.66}, "Si–Co": {"here": 2.17, "in_the_bulk": 2.3}, "Co–Co": {"here": 2.54, "in_the_bulk": 3.76}}, "roomiest_hole's_distance_to_its_atoms_A": {"here": 2.3, "in_the_bulk": 2.3}}}, "structure": {"repeat_in_the_plane_A": [[7.5173, 0.0, 0.0], [1.8793, 13.4211, 0.0]], "lower_crystal": {"fills_the_heights_below_A": 0.0, "vectors_A": [[-3.7586, 0.0, 0.0], [-1.8793, -13.4211, 0.0], [0.0, 5.2632, 0.7443]], "atoms_A": [["Co", 7.517, 10.79, -0.372], ["Si", 5.638, 12.105, -0.186], ["Si", 1.879, 14.737, 0.186]]}, "atoms_between_A": [["Si", 3.759, 1.275, 0.233], ["Si", 7.517, 1.275, 0.233], ["Co", 1.88, 2.637, 0.352], ["Co", 5.639, 2.637, 0.352], ["Si", 3.76, 3.985, 0.672], ["Si", 7.518, 3.985, 0.672], ["Si", 7.517, 6.591, 0.929], ["Si", 3.759, 6.591, 0.929], ["Co", 1.879, 7.943, 1.044], ["Co", 5.638, 7.944, 1.044], ["Si", 7.517, 9.232, 1.292], ["Si", 3.759, 9.232, 1.293], ["Si", 3.757, 11.708, 1.808], ["Si", 7.516, 11.708, 1.808], ["Co", 1.878, 12.991, 1.9], ["Co", 5.636, 12.991, 1.9], ["Si", 5.637, 0.953, 1.954], ["Si", 1.878, 0.953, 1.954], ["Si", 1.88, 3.756, 2.369], ["Si", 5.639, 3.756, 2.369], ["Co", 3.76, 5.157, 2.788], ["Co", 7.519, 5.157, 2.788], ["Si", 5.639, 6.489, 2.807], ["Si", 1.88, 6.489, 2.807], ["Si", 5.638, 9.043, 2.945], ["Si", 1.879, 9.043, 2.945], ["Si", 1.878, 11.559, 3.705], ["Si", 5.637, 11.559, 3.705], ["Co", 7.517, 10.046, 3.762], ["Co", 3.758, 10.045, 3.762], ["Si", 7.518, 0.727, 3.845], ["Si", 3.759, 0.727, 3.845], ["Co", 5.638, 2.053, 3.931], ["Co", 1.879, 2.053, 3.931], ["Si", 3.758, 3.27, 4.064], ["Si", 7.517, 3.27, 4.064], ["Si", 3.76, 6.626, 4.528], ["Si", 7.519, 6.627, 4.528], ["Co", 5.639, 7.951, 4.822], ["Co", 1.881, 7.951, 4.822], ["Si", 5.639, 0.666, 5.648], ["Si", 1.88, 0.666, 5.648], ["Co", 1.88, 12.802, 5.715], ["Co", 5.639, 12.802, 5.715], ["Co", 3.761, 4.762, 5.717], ["Co", 7.519, 4.762, 5.717], ["Co", 1.879, 10.327, 5.723], ["Co", 5.639, 10.327, 5.723], ["Si", 1.882, 3.482, 5.728], ["Si", 5.64, 3.482, 5.727], ["Si", 7.518, 8.838, 5.904], ["Si", 3.76, 8.838, 5.904], ["Si", 1.881, 6.042, 6.118], ["Si", 5.64, 6.042, 6.118], ["Si", 3.76, 11.597, 6.284], ["Si", 7.518, 11.598, 6.285], ["Co", 5.639, 8.138, 7.41], ["Co", 1.881, 8.138, 7.41], ["Si", 7.519, 0.567, 7.545], ["Si", 3.76, 0.567, 7.545], ["Si", 5.64, 2.28, 7.715], ["Si", 1.881, 2.28, 7.715], ["Co", 3.759, 9.968, 7.854], ["Co", 7.518, 9.968, 7.854], ["Si", 3.761, 4.306, 7.886], ["Si", 7.52, 4.306, 7.886], ["Co", 1.88, 11.826, 8.135], ["Co", 5.638, 11.826, 8.135], ["Si", 1.882, 6.192, 8.538], ["Si", 5.641, 6.192, 8.538], ["Si", 7.519, 7.828, 8.8], ["Si", 3.76, 7.829, 8.8], ["Co", 3.76, 2.235, 9.01], ["Co", 7.519, 2.235, 9.01], ["Si", 5.639, 9.737, 9.15], ["Si", 1.88, 9.736, 9.15], ["Co", 5.64, 3.996, 9.387], ["Co", 1.881, 3.996, 9.387], ["Si", 3.76, 11.657, 9.511], ["Si", 7.518, 11.657, 9.511], ["Co", 7.521, 5.716, 9.753], ["Co", 3.762, 5.716, 9.753], ["Si", 5.64, 13.374, 9.94], ["Si", 1.881, 13.374, 9.94], ["Co", 7.519, 9.474, 10.392], ["Co", 3.76, 9.474, 10.392], ["Si", 5.64, 1.796, 10.397], ["Si", 1.881, 1.796, 10.397], ["Si", 3.761, 3.676, 10.842], ["Si", 7.52, 3.676, 10.842], ["Si", 1.882, 5.604, 11.182], ["Si", 5.641, 5.604, 11.182], ["Co", 3.761, 13.15, 11.21], ["Co", 7.519, 13.15, 11.21], ["Si", 3.762, 7.407, 11.43], ["Si", 7.521, 7.407, 11.43], ["Si", 1.88, 9.247, 11.753], ["Si", 5.639, 9.247, 11.753], ["Co", 1.882, 3.445, 12.0], ["Co", 5.641, 3.445, 12.0], ["Si", 7.522, 11.04, 12.127], ["Si", 3.763, 11.04, 12.127], ["Si", 1.881, 12.898, 12.544], ["Si", 5.639, 12.898, 12.544], ["Co", 1.882, 7.181, 12.745], ["Co", 5.641, 7.181, 12.745], ["Si", 1.884, 1.307, 12.924], ["Si", 5.642, 1.307, 12.924], ["Si", 7.52, 3.169, 13.333], ["Si", 3.761, 3.169, 13.333], ["Co", 1.884, 10.79, 13.443], ["Co", 5.642, 10.79, 13.443], ["Si", 1.885, 5.05, 13.689], ["Si", 5.644, 5.05, 13.689], ["Si", 3.76, 6.891, 14.065], ["Si", 7.519, 6.891, 14.065], ["Co", 3.762, 1.058, 14.229], ["Co", 7.521, 1.058, 14.229], ["Si", 5.643, 8.714, 14.452], ["Si", 1.885, 8.714, 14.452]], "upper_crystal": {"fills_the_heights_above_A": 14.604, "vectors_A": [[-3.7586, 0.0, 0.0], [1.8794, -13.4211, 0.0], [0.0, 3.6842, 0.7443]], "atoms_A": [["Co", 5.642, 9.753, 18.698], ["Si", 3.763, 10.016, 17.396], ["Si", 0.004, 10.542, 14.791]]}}, "notes_on_the_results": {"doubts": ["Atoms in the middle between the two boundaries lie up to 0.2 Å from the crystal's sites, so the junction is strained where it meets the perfect crystals, and a longer cell may give other values.", "Moments lower the cell with its guests by 0.25 eV in r²SCAN (with up to 1.0 μB). Not every method gains by them, so they may be a functional's error. The energy takes that state, unrelaxed, but the structure and the resistance are those of the higher state without spin.", "Moments lower the guest's cell of the bulk by 0.32 eV in r²SCAN (with up to 1.7 μB) and 0.05 eV in RPBE (with up to 1.2 μB). Not every method gains by them, so they may be a functional's error. The energy takes that state, unrelaxed, but the structure and the resistance are those of the higher state without spin.", "In r²SCAN, PBEsol and LAK: a crystal's potential in the slab strays from its bulk's by over 0.15 eV somewhere, so the slab may be too short."]}, "run_times": ["search for the boundary's low forms, on the learned potentials PET-MAD-XS and PET-MAD, 5 runs: 6,021 to 6,132 s each on 32 vCPUs (AMD EPYC, Intel Xeon).", "anneals by molecular dynamics, and relaxations with a learned potential, and not DFT, 2 runs (234 to 240 atoms): 691 to 734 s each on one shared H100.", "r²SCAN relaxation of a form of the boundary, in our DFT code, 19 runs (234 to 240 atoms): 12 to 26 s each on one H100.", "r²SCAN relaxation of the guest in the perfect crystal, in our DFT code (144 atoms): 11 s on one H100.", "r²SCAN single point of the perfect supercell, in our DFT code, 2 runs (144 atoms): 8 to 44 s each on one H100.", "r²SCAN single point of the guest in the perfect crystal, in our DFT code (144 atoms): 97 s on one H100.", "PBEsol relaxation of the bulk, in our DFT code (3 atoms): 7 s on 16 vCPUs (AMD EPYC).", "PBEsol single point of the guest in the perfect crystal, in our DFT code (144 atoms): 56 s on one H100.", "PBEsol single point of the perfect supercell, in our DFT code (144 atoms): 27 s on one H100.", "RPBE relaxation of the bulk, in our DFT code (3 atoms): 10 s on 16 vCPUs (AMD EPYC).", "RPBE single point of the guest in the perfect crystal, in our DFT code (144 atoms): 58 s on one H100.", "RPBE single point of the perfect supercell, in our DFT code (144 atoms): 31 s on one H100.", "r²SCAN single point of the bicrystal with its guests, in our DFT code (240 atoms): 168 s on one H100.", "r²SCAN single points of the grains' perfect crystals, in our DFT code (3 atoms): 16 s on one H200.", "PBEsol single point of the bicrystal with its guests, in our DFT code (240 atoms): 24 s on one H100.", "PBEsol single points of the grains' perfect crystals, in our DFT code (3 atoms): 15 s on one H200.", "RPBE single point of the bicrystal with its guests, in our DFT code (240 atoms): 67 s on one H100.", "RPBE single points of the grains' perfect crystals, in our DFT code (3 atoms): 13 s on one H200.", "r²SCAN single point of the bicrystal, in our DFT code (234 atoms): 47 s on one H200.", "PBEsol single point of the bicrystal, in our DFT code (234 atoms): 19 s on one H200.", "RPBE single point of the bicrystal, in our DFT code (234 atoms): 36 s on one H200.", "r²SCAN transmission in our DFT code, 2 runs (357 to 360 atoms): 174 to 237 s each on one H100.", "PBEsol transmission in our DFT code, 2 runs (357 to 360 atoms): 136 to 141 s each on one H100.", "LAK transmission in our DFT code, 2 runs (357 to 360 atoms): 200 to 217 s each on one H100."]}